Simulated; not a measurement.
{"title": "H• breaking the Sn–Si back bond of (*Si)₂(*SiH)SnH, from the Sn side, on Si(100)-(2×1), with one H on each dimer atom", "sort": "a radical's attack on a back bond", "process": "chemical etching, by neutral molecules or atoms in a vacuum, with no ions, light or solvent", "equation": "(*Si)₂(*SiH)SnH + H(g) → (*Si)(*SiH)SnH₂ + *Si•", "notation": "A star marks an atom that is bound to the rest of the solid, a dot a dangling bond, and (g) one molecule or atom in the gas.", "surface": "Si(100)-(2×1), with one H on each dimer atom. Sn took the place of the reacting Si atom.", "molecules": ["H, hydrogen atom"], "series": [{"series": "A radical breaks one of a surface atom's bonds (the etchant: H; the surface: Si(100)-(2×1), with one H on each dimer atom; the site: 1; the atom's end groups: H; the atom's bonds to the solid: 3; the atom that the radical attacks: the reacting one; the reacting element: Sn; the kind of bond: one to the solid)", "what_changes": "the bond", "here": "to *Si (a back bond)"}, {"series": "A radical breaks one of a surface atom's bonds (the etchant: H; the surface: Si(100)-(2×1), with one H on each dimer atom; the site: 1; the bond: to *Si (a back bond); the atom's end groups: H; the atom's bonds to the solid: 3; the atom that the radical attacks: the reacting one)", "what_changes": "the reacting element", "here": "Sn"}], "method": {"slab": "The slab was cut from the bulk crystal, with 7 atomic layers and an H-capped back. The lowest 2 layers and their H are held. For this record DFT relaxed all but the 32 held atoms of the slab's 80 (SnSi₅₅H₂₄), in a periodic cell of 10.87 by 10.87 Å at 90° (1.18 nm²) that is 25 Å high. The cell's sides and the held atoms' places were set beforehand, with our DFT code, another plane-wave PAW code.", "dft": "Plane-wave PAW DFT in VASP 6.6.1, with a cutoff of 500 eV, a 2×2 mesh of k-points shifted from Γ by 0.5 and 0.5 of a step, Gaussian smearing of 0.01 eV and a dipole correction. Each gas is one molecule in a box, at the same cutoff. The PAW datasets are VASP's H_GW, Si and Sn_d, whose projectors are applied in real space on slabs. Structures were converged on r²SCAN+rVV10's own forces, to 0.03 eV/Å unless a doubt says otherwise, by our optimiser, in which a learned potential only chooses the next point. Each energy is then a single point from a fresh start, with its total moment held at a whole number. Where a closed shell on a slab had orbitals that polarise easily, or a narrow gap, a start with opposed moments was tried too, and a triplet if that won, if the gap was narrow or, in r²SCAN+rVV10, if one atom had filled and empty levels close together. A molecule with a small gap was tried at other total moments. Other methods began from r²SCAN+rVV10's moments, and on a slab kept an open shell's total. The lowest state is given, and that search can miss a lower one. The values in HSE06-D3(BJ), rev-vdW-DF2 and RPBE are such single points on r²SCAN+rVV10's structures, and not those methods' own minima or saddles. RPBE has no dispersion term, so can put a state that dispersion binds, as it does a large adsorbed molecule, far too high. Short launches in RPBE start each run, seed its spins, and print the charges of r²SCAN+rVV10's orbitals, which they then hold still. Their energies and forces, of which VASP can warn, aren't used. HSE06's exact exchange is on VASP's coarser grid (PRECFOCK = Fast), which by an estimate puts about 1% of such cases off by 0.02 to 0.05 eV, or over 10% of a small value.", "search": "Paths were searched with the potential PET-MAD (PET-MAD-S 1.6, learned from r²SCAN without spin), with D3(BJ) added. From 2 choices of reacting atoms it relaxed 80 poses with the bonds half made, tried to climb from 7 of them to saddles, and drove the bonds from 26 other starts, and found 9 paths, repeats included. The lowest paths, if any, were then tried in DFT. A lower path, or another reaction altogether, may exist. Any barrier between the gas and the path's start wasn't searched for in DFT. Beside those counts, a second search from 24 new starts, with another learned potential, offered DFT one further path. Paths that begin after some other reaction were refused. That was so for 1 of the first search's tries, so another reaction may come first. The lowest product was also sought by a second search, from new starts. Products with no other broken bond were also sought from every side of the bond. The searches for paths gave DFT none of this step. In a further try DFT led the etchant to the bond along 5 open lines, which PET-MAD had helped to choose. On a line, one of the etchant's atoms was held near points 0.2 Å apart while the rest relaxed roughly, and was then let go. Saddles were sought freely from the humps of any line that ended as asked. Of 5 starts, 2 gave the step's new bonds with no other change, and 3 took the etchant to another atom or bond. The path that is given came from that try.", "clusters": "A value “on a cluster” is the slab's in HSE06-D3(BJ), plus the named method's less HSE06-D3(BJ)'s on H17Si8Sn, which is cut from each structure around the reacting atoms, with H on its 12 cut bonds. A gas is its own cluster. Those runs are PySCF's, all-electron and scalar-relativistic (X2C), with density fitting and no counterpoise correction. The functionals are in x2c-TZVPPall with added diffuse functions, and the VV10 and rVV10 terms are evaluated on densities that were converged without them. Whatever the cluster leaves out, such as most of a molecule's binding by dispersion, stays the hybrid's. As a test of the cut, the change from r²SCAN+rVV10 to HSE06-D3(BJ) in the reaction energy differs by 0.01 eV between cluster and slab, or 1% of that value. In six steps of deposition, ωB97M-V's values on a cluster lay a mean 0.07 eV (6%) from its values on the whole slab in our DFT code, mostly binding more, and 0.19 eV (25%) for one adsorption.", "zero_point_terms": "They are harmonic, from the vibrations of 11 atoms at and around the reacting bonds, with all the others held. DFT's are from central differences of 0.03 Å, which soften the turning of an X–H, so that a free H₂'s or HF's reads up to about 200i cm⁻¹. "}, "known_errors": ["For five abstractions of H from silanes and germane by H or Br atoms in the gas, whose measured activation energies are 0.03 to 0.22 eV, r²SCAN+rVV10 and HSE06-D3(BJ) gave no barrier, and CCSD(T) on r²SCAN+rVV10's paths was 67% too low, so all missed our mark. The highest step of one atom's removal didn't predict the measured activation energies of eight whole etches of Si and SiO₂, and missed our mark. Three of those, all by halogens or their atoms, had a stage for which no path to a stable product was found, and the other five were off by 0.8 eV on average (about 80%). These checks, and any counts of repeated searches, are from calculations in our DFT code, another code. The quickest 26 of 28 steps that were searched afresh in both codes had the same sort of outcome, though in one a search found only a part of the path. Their r²SCAN+rVV10 barriers and other energies differed by a mean 0.018 eV (under 2%), and by at most 0.05 eV but for two reaction energies (0.13 and 0.28 eV), whose searches probably found different products. The other 2 weren't compared.", "In a random 44 steps with a whole barrier, a harder search from another seed moved that by a mean 0.04 eV (3%), and lowered no highest saddle by over 0.05 eV, but in two it found only a barrier 0.3 or 0.5 eV (5 or 48%) higher. Of eight with a partial or stray path, it lowered one by 1.05 eV (75% of those barriers' mean). Of 11 with no barrier, it gave a saddle in one. ", "Energies are electronic ones, extrapolated to no smearing, with no zero-point, thermal or entropy terms and no spin–orbit coupling. They hold for this slab and coverage, and the slab's size wasn't varied for this case."], "doubts": ["Semilocal DFT spreads an unpaired electron too widely, which usually lowers a radical's barriers, and can remove them.", "This is the flat monohydride, whereas a wafer that was last cleaned in HF is rougher and richer in H."], "reacting_bonds": {"mechanism_searched": "The radical binds to the reacting Sn atom, and the bond parts. An attack on the bond's other atom is another step.", "site_and_mechanism": "directly", "bonds_to_form": ["Sn49–H81"], "bonds_to_break": ["Sn49–Si41"]}, "outcome": "No barrier was found along this path. DFT followed it to the reacted state. It starts 0.06 eV below the reactants apart, with the gas's nearest atom 2.5 Å from one of the surface's. The etchant was led in along one line, and was let go 2.1 Å from the atom at which it was aimed. From any point to a later one the energy rose by no more than 0.01 eV. A free etchant may well be drawn to another atom first.", "values": [{"quantity": "barrier from the path's start to its end", "definition": "No saddle was found, in r²SCAN+rVV10. The other methods didn't test that.", "eV": {"r²SCAN+rVV10": 0.0}}, {"quantity": "reaction energy", "definition": "The energy of the path's end less that of the reactants apart. It's negative where the step releases energy. The product is the minimum in which this path ends, and may not be the lowest.", "eV": {"r²SCAN+rVV10": -0.83, "HSE06-D3(BJ)": -0.74, "rev-vdW-DF2": -0.95, "RPBE": -0.76, "ωB97M-V on a cluster": -0.72}, "agreement": "The slab's 3 methods with dispersion agree on the sign, and span 0.21 eV, or 25% of r²SCAN+rVV10's value. RPBE, without dispersion, has the same sign as r²SCAN+rVV10.", "zero_point_term_to_add_eV": {"r²SCAN+rVV10": 0.16}}], "notes": ["A separate search over sites and conformers found no product of this equation alone that lies more than 0.05 eV below this path's."], "states": {"about": "All of these are r²SCAN+rVV10's, unless a key names another method. An atom's number is its place in the cell, and a bonded neighbour is any atom within about 1.3 times the sum of the covalent radii, which at a saddle can be a mere contact. Energies count from the surface before the step, with any arriving gas far away. Stiff vibrations are the harmonic ones above 1300 cm⁻¹, of the atoms around the reacting bonds alone. An atom's moment is that within its Voronoi cell. A slab's gap and edges are those of the whole thin slab at its k-points, surface states and underside included, so they aren't the material's own. Those points omit Γ, so they can overstate even the slab's gap, and serve only to compare states. The dipole is the whole cell's, and is positive where its positive end is on top. Bader's charges are left out where their basins were doubtful, and on a slab with covalent bonds between like atoms, where their signs can mislead. Hirshfeld's are on another scale, and are usually several times smaller. ", "in_order": [{"state": "the surface before the step", "is": "a minimum", "lengths_Å": {"Sn49–Si41": 2.57}, "stiff_vibrations_per_cm": [1865, 2154, 2159], "bonded_neighbours_Å": {"Si41": "Si50 2.34, Si37 2.35, Si34 2.37, Sn49 2.57", "Sn49": "H73 1.72, Si48 2.57, Si41 2.57, Si52 2.63"}, "hirshfeld_charges_e": {"Si41": -0.03, "Sn49": 0.17}, "gap_eV": {"r²SCAN+rVV10": 1.66, "HSE06-D3(BJ)": 2.08}, "band_edges_from_the_vacuum_eV": {"r²SCAN+rVV10": {"highest_filled": -5.16, "lowest_empty": -3.5}, "HSE06-D3(BJ)": {"highest_filled": -5.39, "lowest_empty": -3.31}}, "dipole_e_Å": 0.05}, {"state": "the arriving gas", "is": "an atom of H", "bonded_neighbours_Å": {"H81": "none"}, "hirshfeld_charges_e": {"H81": 0.0}, "moments_muB": {"molecule": 1.0, "H81": 1.0}}, {"state": "the path's start", "is": "no minimum, but the outer end of the line along which the etchant was led", "energy_eV": -0.06, "lengths_Å": {"Sn49–H81": 3.47, "Sn49–Si41": 2.57}}, {"state": "the path's end", "is": "a minimum", "energy_eV": -0.83, "lengths_Å": {"Sn49–H81": 1.74, "Sn49–Si41": 3.31}, "stiff_vibrations_per_cm": [1781, 1861, 2151, 2158], "bonded_neighbours_Å": {"Si41": "Si37 2.32, Si50 2.34, Si34 2.34", "Sn49": "H73 1.72, H81 1.74, Si52 2.61, Si48 2.63", "H81": "Sn49 1.74"}, "hirshfeld_charges_e": {"Si41": 0.01, "Sn49": 0.21, "H81": -0.1}, "moments_muB": {"cell": 1.0, "Si41": 0.55}, "gap_eV": {"r²SCAN+rVV10": 0.76, "HSE06-D3(BJ)": 1.07}, "dipole_e_Å": -0.01}]}, "structures": {"about": "Positions in Å of the reacting groups and the atoms that hold them, with the vacuum along +z. The minima and saddles are r²SCAN+rVV10's. The slab is periodic in its plane, so two bonded atoms may be printed a cell apart.", "the path's start": "Si34 2.72 8.17 12.47; Si37 5.43 5.43 12.25; Si41 4.20 6.80 13.71; Si48 1.35 3.96 13.72; Sn49 3.21 4.95 15.19; Si50 5.98 7.69 14.93; Si52 5.06 3.09 15.00; H73 2.76 5.39 16.78; H81 3.04 3.46 18.32", "the path's end": "Si34 2.70 8.19 12.45; Si37 5.42 5.41 12.24; Si41 4.19 6.80 13.62; Si48 1.41 4.00 13.78; Sn49 3.11 4.48 15.72; Si50 5.93 7.65 14.93; Si52 5.15 3.01 15.02; H73 3.36 5.99 16.50; H81 2.39 3.52 16.99"}, "run_times": ["search for the step's paths with the learned potential PET-MAD and D3(BJ), 2 runs (81 atoms): 945 to 1,945 s each on 16 vCPUs (AMD EPYC).", "starts for a second search with the learned potential PET-MAD and D3(BJ), 2 runs (81 atoms): 106 to 124 s each on 8 vCPUs (AMD EPYC).", "searches for saddles and their ends with a learned potential, and not DFT, 2 runs (81 atoms): 7 to 40 s each on one shared H100.", "single points on a second search's paths with the learned potential PET-MAD and D3(BJ) (81 atoms): 56 s on 4 vCPUs (AMD EPYC).", "search for the lowest product with the learned potential PET-MAD and D3(BJ) (81 atoms): 180 s on 16 vCPUs (AMD EPYC).", "search for open lines to the bond with the learned potential PET-MAD and D3(BJ) (81 atoms): 256 s on 16 vCPUs (AMD EPYC).", "first guesses at the step's saddles with the learned potential PET-MAD and D3(BJ) (81 atoms): 147 s on 16 vCPUs (AMD EPYC).", "relaxations with a learned potential, and not DFT (81 atoms): 21 s on one shared H100.", "checks of the proposed structures with the learned potential PET-MAD and D3(BJ) (81 atoms): 23 s on 8 vCPUs (Intel Xeon).", "search for an intact product with the learned potential PET-MAD and D3(BJ) (81 atoms): 357 s on 16 vCPUs (AMD EPYC).", "single points of a molecule or a capped cluster in HSE06-D3(BJ), ωB97M-V, r²SCAN+rVV10, in a triple-zeta basis, in PySCF, 2 runs (25 to 26 atoms): 187 to 671 s each on 16 vCPUs (AMD EPYC).", "single points of a molecule or a capped cluster in HSE06-D3(BJ), ωB97M-V, r²SCAN+rVV10, in a triple-zeta basis, in PySCF (1 atoms): 7 s on 8 vCPUs (Intel Xeon)."]}